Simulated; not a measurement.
{"material": "amorphous P₀.₈La₀.₂O₂.₃ on monolayer MoS₂", "family": "amorphous insulators on monolayer channels", "design": {"channel": "MoS2", "host": "P", "guest": "La", "share": 0.2, "nitrogen": 0}, "what": "one periodic stack of amorphous P₀.₈La₀.₂O₂.₃ and monolayer MoS₂, with two interfaces", "formula": "La7Mo12H8O87P29S24", "method": "A stack is periodic, with one perfect trigonal prismatic sheet of 12 formula units between the two faces of a film of the insulator. The film was melted and quenched alone by the learned potential PET-MAD, with every mass set to 25 u, and four hydrogens on each face, which extra anions balance (two H₂O in an oxide). Restraints kept it within 21 Å, the anions apart, and each hydrogen on an anion near its face. That potential, with D3's dispersion, laid the sheet on the film and set the stack's height. Then r²SCAN+rVV10 relaxed its atoms for up to about eight steps at Γ, and r²SCAN at one other k-point lined up the sheet and the film's middle by the potentials at their atoms. The insulator's edges are medians over 6 cells of the glass alone, which PET-MAD quenched and r²SCAN relaxed. They are from PBE0 with 1/ε∞ of exact exchange, in one snapshot of PET-MAD's zero-point and 300 K vibrations. The sheet is cut from the 2H crystal, as r²SCAN+rVV10 relaxes that. Its edges are the free sheet's in HSE06, each moved as spin–orbit coupling moves r²SCAN's. The code is our DFT code, but for the crystal, the spin–orbit shifts and the glass's ε∞, which are VASP's.", "check_against_measurements": {"summary": "This method failed its check, against 20 barriers for holes by photoemission on MoS₂ and WS₂ of one or more layers. A change of insulator was 1.31 eV off (root mean square), where 0.5 was allowed and predicting no change gives 1.28. The values were 1.0 eV off, and the worst, one each of TiO₂ and ZnO, 2.5 eV. Three changes of channel on silica were 0.95 eV off, against 0.57. Six conduction edges by internal photoemission were from 0.4 eV too low to 1.4 eV too high. These figures are from before hydrogen was tethered to the anions in the melt. The channel's gap, which the barrier for electrons subtracts, is unchecked, as are the density, the permittivity and the bonds.", "properties": {}}, "caveats": ["The barriers rest on the dipoles of the film's faces, which the potential and the assumed amount of hydrogen set, and the standard errors leave that out. The potential feels no long-range field, and nothing keeps a film unpolarised. So a stack's barriers are for the film's middle, between faces whose own can differ by 2 eV. An insulator that is grown on a sheet may meet it quite differently, and its screening of the sheet's gap isn't included.", "A stack has a gap if r²SCAN gives it over 0.3 eV at its one k-point. The others are averaged in, and the mean is unsound if they are the majority.", "By our own rule, a cell is partly crystallised if its cations' strongest Bragg peak is over half a perfect crystal's. Glassy ones have 0.15 to 0.4 of it, and some lie between.", "The hybrid's gaps of these glasses can miss those of real films by about 2 eV either way. Silica's is 9.9 eV against a measured 8.9 (Afanas'ev and Stesmans, 2000).", "The quick quench leaves defects in some films, such as molecules of water, or silicon with under four anions."], "this_stack": {"electron_barrier_ev": 3.872, "hole_barrier_ev": 3.069, "r2scan_gap_at_one_k_point_ev": 2.115}, "mean_of_all_stacks": {"electron_barrier_ev": 3.267, "hole_barrier_ev": 3.674, "percent_with_a_gap": 68.75}, "partly_crystallised": false, "strongest_bragg_peak_of_the_cations": 0.222, "closest_pair_across_without_hydrogen": {"atoms": "S–O", "angstrom": 2.8}, "hydrogens_on_no_anion": 0, "oxygens_with_two_or_more_hydrogens": 1, "quench_ps": 15.0, "structure_from_learned_potential": {"lattice_angstrom": [[11.0, 0.0, 0.0], [-5.5, 9.526, 0.0], [0.0, 0.0, 27.484]], "sites_fractional": [["Mo", 0.1529, 0.6793, 0.0548], ["S", 0.8199, 0.3463, 0.9985], ["S", 0.8179, 0.3472, 0.1093], ["Mo", 0.3187, 0.0122, 0.0552], ["S", 0.9868, 0.6814, 0.9983], ["S", 0.9854, 0.6786, 0.1114], ["Mo", 0.1523, 0.1802, 0.0558], ["S", 0.8191, 0.8467, 0.9987], ["S", 0.8181, 0.8464, 0.1119], ["Mo", 0.3201, 0.5135, 0.0553], ["S", 0.9864, 0.1789, 0.9987], ["S", 0.9851, 0.18, 0.112], ["Mo", 0.4863, 0.8458, 0.0551], ["S", 0.1543, 0.5132, 0.9984], ["S", 0.1527, 0.5131, 0.1116], ["Mo", 0.4849, 0.3458, 0.0548], ["S", 0.151, 0.0136, 0.9997], ["S", 0.1524, 0.0129, 0.1123], ["Mo", 0.6518, 0.6805, 0.055], ["S", 0.3185, 0.3464, 0.9988], ["S", 0.3199, 0.3474, 0.1121], ["Mo", 0.8189, 0.0127, 0.0553], ["S", 0.4857, 0.6796, 0.9985], ["S", 0.4862, 0.6803, 0.1117], ["Mo", 0.651, 0.1776, 0.0542], ["S", 0.3196, 0.8462, 0.9985], ["S", 0.3191, 0.8457, 0.1115], ["Mo", 0.8192, 0.5146, 0.0541], ["S", 0.4844, 0.1787, 0.9982], ["S", 0.4864, 0.1795, 0.1113], ["Mo", 0.9848, 0.8461, 0.0556], ["S", 0.6512, 0.5134, 0.9982], ["S", 0.6524, 0.5136, 0.1109], ["Mo", 0.9875, 0.3462, 0.0547], ["S", 0.6527, 0.0115, 0.9982], ["S", 0.6525, 0.0136, 0.1114], ["O", 0.326, 0.046, 0.8192], ["La", 0.8084, 0.9359, 0.3917], ["P", 0.2136, 0.1202, 0.5503], ["O", 0.2469, 0.4279, 0.4702], ["O", 0.1035, 0.5067, 0.2411], ["P", 0.2183, 0.3714, 0.5253], ["O", 0.8172, 0.761, 0.5771], ["O", 0.976, 0.7091, 0.4031], ["O", 0.6487, 0.5045, 0.2938], ["O", 0.0538, 0.5223, 0.4954], ["P", 0.5168, 0.1164, 0.4057], ["O", 0.254, 0.8073, 0.859], ["O", 0.1788, 0.1373, 0.6012], ["O", 0.3022, 0.0588, 0.538], ["O", 0.3113, 0.4774, 0.8536], ["O", 0.0684, 0.0409, 0.52], ["O", 0.6112, 0.5966, 0.7101], ["O", 0.759, 0.7388, 0.4507], ["O", 0.4129, 0.9526, 0.7554], ["O", 0.6526, 0.9703, 0.3356], ["O", 0.549, 0.5247, 0.624], ["O", 0.4498, 0.6534, 0.6634], ["P", 0.6446, 0.4146, 0.2476], ["O", 0.5393, 0.2085, 0.3561], ["P", 0.0293, 0.2376, 0.3064], ["O", 0.2705, 0.4795, 0.5621], ["P", 0.6065, 0.417, 0.62], ["O", 0.1523, 0.7885, 0.334], ["O", 0.4786, 0.0214, 0.2932], ["P", 0.9676, 0.1018, 0.5071], ["O", 0.3708, 0.6935, 0.476], ["P", 0.4781, 0.5364, 0.6733], ["P", 0.5277, 0.8238, 0.4851], ["O", 0.3616, 0.398, 0.6895], ["O", 0.3996, 0.1758, 0.7419], ["O", 0.366, 0.0467, 0.6489], ["La", 0.3474, 0.7392, 0.7217], ["O", 0.4619, 0.3711, 0.8195], ["O", 0.2663, 0.2381, 0.8842], ["O", 0.5742, 0.0875, 0.5948], ["O", 0.4129, 0.1219, 0.4387], ["O", 0.5274, 0.7124, 0.7693], ["O", 0.5982, 0.266, 0.2697], ["O", 0.4811, 0.0266, 0.8811], ["O", 0.6557, 0.162, 0.4284], ["O", 0.9992, 0.7165, 0.6199], ["P", 0.353, 0.5664, 0.4443], ["O", 0.4982, 0.5747, 0.4432], ["O", 0.8111, 0.1388, 0.6419], ["La", 0.1806, 0.5794, 0.3281], ["O", 0.9363, 0.3194, 0.2986], ["O", 0.7863, 0.8413, 0.7519], ["La", 0.6762, 0.906, 0.5992], ["O", 0.5203, 0.4049, 0.2181], ["P", 0.7632, 0.1638, 0.69], ["O", 0.6921, 0.6989, 0.35], ["O", 0.4773, 0.8907, 0.6506], ["P", 0.636, 0.6418, 0.481], ["O", 0.8833, 0.6187, 0.7028], ["O", 0.835, 0.2995, 0.7165], ["O", 0.2138, 0.537, 0.7755], ["O", 0.9693, 0.4848, 0.3813], ["O", 0.7118, 0.8944, 0.232], ["O", 0.8376, 0.0357, 0.5368], ["O", 0.941, 0.0948, 0.3247], ["P", 0.9139, 0.4947, 0.5087], ["O", 0.5286, 0.3149, 0.5807], ["O", 0.6039, 0.1282, 0.6855], ["P", 0.9929, 0.3562, 0.2431], ["P", 0.9592, 0.4592, 0.8517], ["O", 0.5856, 0.1847, 0.7962], ["O", 0.9901, 0.068, 0.7197], ["O", 0.9496, 0.095, 0.4531], ["P", 0.5005, 0.9236, 0.3324], ["P", 0.4705, 0.1582, 0.3041], ["P", 0.7443, 0.6062, 0.3344], ["O", 0.7479, 0.0359, 0.7247], ["O", 0.2449, 0.0036, 0.9032], ["O", 0.0735, 0.876, 0.6925], ["La", 0.5543, 0.1785, 0.5196], ["O", 0.3024, 0.5695, 0.3952], ["P", 0.8903, 0.5437, 0.4053], ["P", 0.3284, 0.3357, 0.8425], ["O", 0.8376, 0.347, 0.8837], ["O", 0.8703, 0.3008, 0.2075], ["O", 0.0521, 0.5844, 0.8842], ["P", 0.4403, 0.0926, 0.7752], ["O", 0.1626, 0.3443, 0.3295], ["O", 0.1359, 0.686, 0.6869], ["O", 0.2019, 0.2991, 0.7996], ["O", 0.0486, 0.3808, 0.8404], ["O", 0.6251, 0.525, 0.5095], ["O", 0.748, 0.5063, 0.3756], ["O", 0.4034, 0.776, 0.3177], ["O", 0.3387, 0.1532, 0.2949], ["P", 0.8724, 0.6653, 0.585], ["O", 0.7795, 0.4697, 0.2223], ["O", 0.8005, 0.361, 0.5299], ["P", 0.0288, 0.7947, 0.3519], ["O", 0.7649, 0.5156, 0.6046], ["La", 0.2187, 0.1233, 0.6868], ["O", 0.794, 0.8873, 0.6644], ["O", 0.5973, 0.8721, 0.437], ["P", 0.6483, 0.69, 0.7602], ["O", 0.0479, 0.2466, 0.2462], ["O", 0.9253, 0.6303, 0.536], ["La", 0.7076, 0.4197, 0.7508], ["P", 0.8392, 0.9622, 0.7126], ["P", 0.1927, 0.4339, 0.8134], ["O", 0.6975, 0.6157, 0.7926], ["O", 0.0182, 0.9211, 0.3593], ["O", 0.5933, 0.7416, 0.5137], ["O", 0.6064, 0.3633, 0.6694], ["O", 0.5224, 0.9236, 0.52], ["O", 0.0554, 0.2635, 0.5242], ["O", 0.285, 0.2731, 0.5235], ["P", 0.0219, 0.7236, 0.6809], ["P", 0.495, 0.0369, 0.6429], ["O", 0.4463, 0.9615, 0.381], ["O", 0.9027, 0.4834, 0.8064], ["P", 0.3225, 0.9613, 0.8662], ["O", 0.8351, 0.5024, 0.4567], ["O", 0.8995, 0.684, 0.3151], ["H", 0.5466, 0.4383, 0.1845], ["H", 0.7058, 0.9313, 0.2632], ["H", 0.6573, 0.9165, 0.2101], ["H", 0.8288, 0.3652, 0.207], ["H", 0.8536, 0.3523, 0.9187], ["H", 0.1361, 0.6828, 0.8721], ["H", 0.5451, 0.0985, 0.8578], ["H", 0.2559, 0.1005, 0.8962]]}, "structure_after_r2scan": {"lattice_angstrom": [[11.0, 0.0, 0.0], [-5.5, 9.526, 0.0], [0.0, 0.0, 27.484]], "sites_fractional": [["Mo", 0.0844, 0.6462, 0.0536], ["S", 0.7513, 0.3131, 0.9975], ["S", 0.7495, 0.3125, 0.1101], ["Mo", 0.2505, 0.9793, 0.0538], ["S", 0.9177, 0.6466, 0.9969], ["S", 0.9189, 0.6467, 0.1106], ["Mo", 0.0841, 0.1462, 0.0545], ["S", 0.7504, 0.8128, 0.9976], ["S", 0.7517, 0.8132, 0.1112], ["Mo", 0.2516, 0.4797, 0.0543], ["S", 0.9174, 0.1459, 0.9975], ["S", 0.9175, 0.1462, 0.1113], ["Mo", 0.4176, 0.8126, 0.0541], ["S", 0.0849, 0.4789, 0.9971], ["S", 0.0851, 0.4804, 0.1107], ["Mo", 0.4168, 0.3122, 0.0545], ["S", 0.0839, 0.9803, 0.9973], ["S", 0.0843, 0.9792, 0.111], ["Mo", 0.584, 0.6466, 0.0546], ["S", 0.2507, 0.3129, 0.9977], ["S", 0.2505, 0.3127, 0.1113], ["Mo", 0.7509, 0.9795, 0.0545], ["S", 0.418, 0.6461, 0.9973], ["S", 0.4177, 0.6469, 0.1113], ["Mo", 0.5834, 0.1453, 0.0539], ["S", 0.2513, 0.8128, 0.997], ["S", 0.2505, 0.8126, 0.1106], ["Mo", 0.7515, 0.4805, 0.054], ["S", 0.4172, 0.1466, 0.9973], ["S", 0.4168, 0.1446, 0.1109], ["Mo", 0.9178, 0.813, 0.0541], ["S", 0.5834, 0.4797, 0.9978], ["S", 0.5839, 0.4791, 0.1115], ["Mo", 0.918, 0.3127, 0.0543], ["S", 0.5846, 0.9789, 0.9974], ["S", 0.5837, 0.9794, 0.1112], ["O", 0.3492, 0.0497, 0.8202], ["La", 0.8081, 0.9685, 0.3919], ["P", 0.2331, 0.1379, 0.5497], ["O", 0.2539, 0.4389, 0.4701], ["O", 0.1213, 0.5389, 0.2429], ["P", 0.226, 0.3867, 0.5261], ["O", 0.8445, 0.7694, 0.5784], ["O", 0.9745, 0.729, 0.4021], ["O", 0.6608, 0.5412, 0.2882], ["O", 0.0624, 0.5343, 0.4833], ["P", 0.5784, 0.13, 0.3966], ["O", 0.2883, 0.8135, 0.8592], ["O", 0.2024, 0.1449, 0.602], ["O", 0.3223, 0.0805, 0.5332], ["O", 0.3241, 0.4716, 0.8613], ["O", 0.0858, 0.058, 0.5207], ["O", 0.6319, 0.589, 0.7129], ["O", 0.7647, 0.7631, 0.4492], ["O", 0.4336, 0.9552, 0.7559], ["O", 0.6619, 0.9585, 0.3216], ["O", 0.5782, 0.5322, 0.6261], ["O", 0.4712, 0.6507, 0.6673], ["P", 0.6665, 0.4515, 0.2434], ["O", 0.577, 0.23, 0.3526], ["P", 0.0345, 0.2661, 0.3058], ["O", 0.2745, 0.4974, 0.5619], ["P", 0.6321, 0.4227, 0.6197], ["O", 0.1547, 0.8153, 0.335], ["O", 0.5198, 0.0579, 0.2844], ["P", 0.9802, 0.1131, 0.5083], ["O", 0.3762, 0.7022, 0.4809], ["P", 0.5016, 0.5343, 0.6754], ["P", 0.5313, 0.8335, 0.4904], ["O", 0.3857, 0.3919, 0.6882], ["O", 0.425, 0.1805, 0.7429], ["O", 0.4027, 0.0553, 0.6512], ["La", 0.3683, 0.7366, 0.7255], ["O", 0.467, 0.3573, 0.8275], ["O", 0.2642, 0.2245, 0.8896], ["O", 0.6157, 0.1005, 0.6007], ["O", 0.5015, 0.1402, 0.4392], ["O", 0.5453, 0.7006, 0.7728], ["O", 0.6316, 0.308, 0.2677], ["O", 0.5015, 0.0393, 0.8854], ["O", 0.7244, 0.1586, 0.4029], ["O", 0.0246, 0.711, 0.6158], ["P", 0.3602, 0.5812, 0.4461], ["O", 0.5052, 0.5891, 0.445], ["O", 0.8421, 0.1301, 0.6485], ["La", 0.1902, 0.6085, 0.3295], ["O", 0.9411, 0.346, 0.2961], ["O", 0.8055, 0.8277, 0.7575], ["La", 0.7041, 0.9031, 0.6038], ["O", 0.5437, 0.4319, 0.2117], ["P", 0.7949, 0.1575, 0.6965], ["O", 0.6921, 0.7242, 0.3497], ["O", 0.5118, 0.8967, 0.6546], ["P", 0.6485, 0.6608, 0.4807], ["O", 0.9115, 0.6145, 0.6992], ["O", 0.872, 0.2934, 0.7226], ["O", 0.2352, 0.5411, 0.7828], ["O", 0.9683, 0.5092, 0.3744], ["O", 0.7108, 0.8113, 0.2467], ["O", 0.8499, 0.042, 0.5379], ["O", 0.9483, 0.1229, 0.3238], ["P", 0.9252, 0.505, 0.5011], ["O", 0.5463, 0.3215, 0.5809], ["O", 0.6388, 0.1326, 0.6913], ["P", 0.0074, 0.3896, 0.2419], ["P", 0.9825, 0.4772, 0.8545], ["O", 0.6095, 0.186, 0.7972], ["O", 0.0116, 0.0509, 0.7243], ["O", 0.9621, 0.108, 0.4544], ["P", 0.5185, 0.9392, 0.3195], ["P", 0.5072, 0.1895, 0.3006], ["P", 0.7471, 0.6367, 0.3315], ["O", 0.7726, 0.0271, 0.731], ["O", 0.2541, 0.9951, 0.9029], ["O", 0.1007, 0.8722, 0.6881], ["La", 0.5749, 0.1772, 0.5261], ["O", 0.3132, 0.5943, 0.3972], ["P", 0.8891, 0.5643, 0.4007], ["P", 0.3335, 0.3258, 0.8492], ["O", 0.8552, 0.3735, 0.8865], ["O", 0.8924, 0.346, 0.204], ["O", 0.0773, 0.6056, 0.8848], ["P", 0.4639, 0.096, 0.7762], ["O", 0.1662, 0.3725, 0.33], ["O", 0.165, 0.6834, 0.683], ["O", 0.2099, 0.2981, 0.8059], ["O", 0.0653, 0.3898, 0.8475], ["O", 0.6476, 0.5483, 0.5089], ["O", 0.7485, 0.531, 0.3712], ["O", 0.4023, 0.8002, 0.3037], ["O", 0.3736, 0.1827, 0.2937], ["P", 0.8961, 0.6693, 0.5826], ["O", 0.8059, 0.5126, 0.2204], ["O", 0.8176, 0.3689, 0.5227], ["P", 0.0311, 0.8224, 0.3526], ["O", 0.7863, 0.5181, 0.6002], ["La", 0.2414, 0.1199, 0.6872], ["O", 0.809, 0.8732, 0.6702], ["O", 0.5973, 0.8919, 0.4427], ["P", 0.6652, 0.6765, 0.7641], ["O", 0.0591, 0.2774, 0.2455], ["O", 0.9421, 0.6379, 0.5315], ["La", 0.7388, 0.4161, 0.7497], ["P", 0.8595, 0.9484, 0.7183], ["P", 0.2084, 0.4361, 0.8207], ["O", 0.7104, 0.5972, 0.7957], ["O", 0.0215, 0.9483, 0.3624], ["O", 0.6039, 0.7541, 0.516], ["O", 0.6398, 0.3659, 0.6677], ["O", 0.5244, 0.9254, 0.5283], ["O", 0.0643, 0.2752, 0.5258], ["O", 0.2981, 0.2933, 0.5257], ["P", 0.0498, 0.7197, 0.677], ["P", 0.5316, 0.044, 0.6478], ["O", 0.4786, 0.9794, 0.3705], ["O", 0.9309, 0.4954, 0.807], ["P", 0.3449, 0.9665, 0.8675], ["O", 0.8358, 0.5133, 0.4518], ["O", 0.9043, 0.7185, 0.3142], ["H", 0.5653, 0.4545, 0.1749], ["H", 0.7111, 0.8733, 0.2719], ["H", 0.6872, 0.8433, 0.2175], ["H", 0.8506, 0.4123, 0.2061], ["H", 0.8734, 0.368, 0.9207], ["H", 0.1714, 0.703, 0.8718], ["H", 0.5681, 0.1088, 0.862], ["H", 0.2612, 0.0926, 0.8976]]}, "definitions": "The barrier for holes is the channel's valence edge less the insulator's, and that for electrons is the insulator's conduction edge less the channel's. By our own rule, the glass's valence edge passes over one filled level for every 20 anions, which in oxides usually puts it 0.2 to 0.7 eV under the highest, and with nitrogen can put it further. Its conduction edge passes over up to as many empty levels that are spread over fewer than ten atoms.", "run_times": ["r²SCAN and HSE06 on the channel in our DFT code, 2 runs (3 to 12 atoms): 8 to 30 s each on 16 vCPUs (AMD EPYC, Intel Xeon).", "melt, quench and vibrations of the glass with PET-MAD, 6 runs (99 atoms): 812 to 2,364 s each on 4 vCPUs (AMD EPYC, Intel Xeon).", "r²SCAN relaxation of the glass in our DFT code, 6 runs (99 atoms): 220 to 445 s each on 16 vCPUs (AMD EPYC).", "levels of the glass in our DFT code, once with HSE06 and twice with dielectric-dependent PBE0, 6 runs (99 atoms): 234 to 857 s each on 16 vCPUs (AMD EPYC, Intel Xeon).", "melt and quench of the film with PET-MAD, 16 runs (131 atoms): 2,027 to 2,880 s each on 4 vCPUs (AMD EPYC).", "relaxation of the sheet on the film with PET-MAD and D3, 16 runs (167 atoms): 329 to 934 s each on 4 vCPUs (AMD EPYC).", "r²SCAN+rVV10 relaxation of the stack in our DFT code, 16 runs (167 atoms): 73 to 300 s each on 16 vCPUs (AMD EPYC, Intel Xeon)."]}